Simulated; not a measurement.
{"formula": "FrEuMo2O8", "space_group": "P-3m1", "property": "Bader charges", "method": {"name": "r²SCAN+U (U = 2.7 eV on Mo), with Bader's analysis of the density", "program": "our DFT code", "known_error": "In our tests on over 100 crystals, our DFT code's and VASP's mean charges of an element differed by 0.01 e in the median, and by about 0.3 e at most, in perchlorates, where our DFT code's match a calculation with all the electrons."}, "notes": ["Sites are numbered by element in the order of the structure's list, and are given only where an element's atoms differ by 0.05 e or more.", "A Bader charge is not an oxidation state: in a salt it's usually smaller, and in an alloy it also counts how the atoms share the space.", "Our own script averages the atoms' charges, and gives any maximum of the density on a bond between two like atoms of a non-metal or metalloid to those atoms.", "The values leave out spin–orbit coupling.", "The remaining notes are on the crystal's structure and ground state.", "Nearly all the compounds of Fr from which the hull is built are copies of like elements' compounds, so a missing competing phase is likelier than usual.", "r²SCAN puts Eu's filled 4f levels too high, which narrows the gap of a compound of divalent Eu or closes it, and its volume can be 5% too small. It also binds trivalent Eu too weakly, by about 0.6 eV for each Eu atom beyond its usual error, in our test against measurement.", "Beside the open 4f shell of trivalent Ce, Eu or Yb, the gap in r²SCAN+U usually opens at the 4f levels, and was 4 to 8 times too narrow in our tests on five oxides.", "r²SCAN+U can choose the wrong magnetic order, or give one to a crystal that really has none."], "caution": "The crystal's structure or ground state is in some doubt; see the notes after the results.", "structure": {"cell": {"a": 6.07, "c": 8.462}, "sites": [["Fr", "1a", 0, 0, 0], ["Eu", "1b", 0, 0, 0.5], ["Mo", "2d", "1/3", "2/3", 0.2667], ["O", "2d", "1/3", "2/3", 0.0632], ["O", "6i", 0.1728, 0.8272, 0.3341]], "relaxed_in": "r²SCAN+U (U = 2.7 eV on Mo)", "starting_structure": "a guess, made by putting other elements into another crystal's structure, with its cell estimated from like compounds, by learned potentials and a fit to DFT's volumes"}, "values": {"mean_charges_e": {"Fr": 0.93, "Eu": 2.24, "Mo": 2.76, "O": -1.09}, "charges_of_unlike_sites_e": {"O1": -0.97, "O2": -1.12}, "mean_basin_volumes_Å3": {"Fr": 41.4, "Eu": 15.7, "Mo": 11.6, "O": 20.1}}, "ground_state": {"method": "r²SCAN+U", "program": "our DFT code", "energy_above_hull_meV_per_atom": 29, "magnetic_order": "ferromagnetic", "kind_of_order_is_decided_in_this_method": false}, "notes_on_the_results": {"notes": ["The basins leave out 11% of the cell, where the density is under 0.001 electrons per bohr³.", "The remaining notes are on the crystal's structure and ground state.", "The crystal lies 29 meV per atom above another structure of this formula, one built by analogy with a form of CsEuMo₂O₈, in space group Pccm.", "Its Eu has a moment of about 6 μB, which marks it as trivalent, or nearly so. The real trivalent ion has no moment in its ground state, since its orbital moment, which is left out here, cancels its spin. r²SCAN+U also puts its one empty majority-spin 4f level at or just above the Fermi level, which closes any real gap or makes it far too narrow.", "The magnetic order is undecided, since the lowest states are too close to rank with confidence.", "The gap depends on the order: in r²SCAN+U and on the same k-points, another state, with opposed spins and no net moment, has a gap that is 0.07 eV wider.", "A distortion to a lower symmetry strains the crystal by up to 1.1% and shifts atoms by up to 0.06 Å, which is averaged out in the structure that is given."]}, "run_times": {"this_property": ["Our DFT code, r²SCAN+U single point with Bader charges (24 atoms, 72 k-points, spin-polarised): 56 s on 16 vCPUs (AMD EPYC)."]}}